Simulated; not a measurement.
{"formula": "YbAs", "space_group": "Fm-3m", "property": "the elastic constants, and the bulk, shear and Young's moduli", "method": {"name": "small strains, starting from the crystal as relaxed in r²SCAN+D3", "program": "our DFT code", "run_in": "r²SCAN+D3", "as_run": ["Our DFT code strained the relaxed crystal, in r²SCAN+D3."], "in_general": "The cell is strained slightly along each independent direction, its atoms are relaxed, and the elastic constants are read from the stresses, in the ground state's own method and magnetic order. The moduli are Hill's means for a dense polycrystal at 0 K. They say how a perfect crystal gives at first, and nothing of when it yields or breaks. Our DFT code, VASP or ABINIT gives the forces and stresses, and our own scripts fit the constants to them. Outside our DFT code they also relax the atoms, and they correct VASP's stress for its cutoff."}, "notes": ["Our DFT code strained the relaxed crystal, in r²SCAN+D3."], "caution": "Some of these results are doubtful; see the notes after them.", "structure": {"cell": {"a": 5.737}, "sites": [["Yb", "4a", 0, 0, 0], ["As", "4b", 0.5, 0.5, 0.5]], "relaxed_in": "r²SCAN+D3", "starting_structure": "a measured one from the Crystallography Open Database"}, "values": {"bulk_modulus_in_GPa": null, "shear_modulus_in_GPa": null, "Young's_modulus_in_GPa": null}, "notes_on_the_results": {"notes": ["Stiffness: no reliable result. The energy jumps in a strained cell, as it does where the electrons end in another state, so the stresses give no reliable elastic constants.", "A linear fit to the stresses all the same gives, in GPa, C₁₁ = 171, C₁₂ = 19.5, C₄₄ = 13.8 (atoms relaxed under strains of about 2%, averaged over magnetic domains). Hill's mean of those gives a bulk modulus of 70.1 GPa and a shear modulus of 29.6 GPa. These numbers may be far off, and don't count as results."]}, "run_times": {"this_calculation": ["Our DFT code, r²SCAN+D3 relaxation in a fixed cell for the elastic constants, with its SCF unconverged, 2 runs (4 atoms, 4,212 k-points, spin-polarised): 4.5 to 5.7 min each on 16 vCPUs (AMD EPYC).", "Our DFT code, r²SCAN+D3 relaxation in a fixed cell for the elastic constants, 5 runs (4 atoms, 4,212 k-points, spin-polarised, 1 step): 98 s to 12 min each on 16 vCPUs (AMD EPYC), summing to 25 min.", "Together these used 9.4 vCPU-hours."]}}